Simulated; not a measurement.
{"property": "energy of a planar fault in a random alloy", "host": "AlN", "host_structure": "wurtzite", "alloy": "Al(1−x)In(x)N at x = 0.167", "fault": "I2 stacking fault on (0 0 0 1)", "series": ["The I2 stacking fault on (0 0 0 1) in wurtzite Al(1−x)In(x)N"], "definition": "The energy is the excess over the same cell before it slips, for each unit of area. It's the mean over six planes, each slipped in turn in its three directions, with no atoms changing places, and so with no segregation. The alloy is taken as random, in the host's structure, and needn't be stable so.", "method": "r²SCAN, with plane waves and PAW, in a leaning periodic cell of 144 atoms with no vacuum, and one fault in its 15 Å. The cell is a special quasirandom one of our own making, with as many guests in each plane, annealed so that their pairs, and the changes in those on slipping, are near a random alloy's. Its volume and c/a and atoms were relaxed. After each slip the atoms and the cell's height relaxed again. The plane waves faded out smoothly about a cutoff of 510 eV, with Gaussian smearing of 0.02 eV, and energies are taken to zero width. It was relaxed on 2×2×1 k-points, and its energy is on 3×3×2. The DFT code's search for lower electronic states ran on each final structure, and included magnetic ones. HSE06 and PBEsol repeated every slip as single points on r²SCAN's structures, at 480 and 480 eV. The structures were scaled by 1.002 for PBEsol, which brings the pure host to that functional's own volume. HSE06 took the coarser mesh, and its energies add r²SCAN's change from that to the finer one. There is no spin–orbit coupling, and no vibration or temperature. r²SCAN took 3 such cells, from different seeds, and the energy is their mean. The other methods took the first alone, and add r²SCAN's change from that to the mean. The details below are the first's.", "known_errors": "The changes from the pure host missed their check against six measured alloys, of Cu, Ag, Ni and Ge. All fell, as measured, but five fell too far, and the median error was 91% (19 mJ/m²). In Cu that can take the energy below zero, where the measured ones stay positive. The one semiconductor was GeSi, whose measured change is within its own error. Real alloys needn't be random. Denser k-meshes moved three metallic alloys' energies by about 2 mJ/m² or less, which is up to a third of a small one. Six pure metals in this short cell were within 3 mJ/m² of their own records, which is 16% for Ag. Dilute cells from different seeds can be alike, and then understate the error.", "fault_energy_mJ_per_m2": {"r2SCAN": 139, "HSE06": 157, "PBEsol": 124}, "agreement": "The methods agree on the sign. They span 33, or 24% of their mean size.", "by_cell_r2SCAN_mJ_per_m2": [133, 149, 136], "by_slip_mJ_per_m2": {"r2SCAN": [185, 132, 131, 148, 111, 132, 132, 107, 148, 156, 121, 87.8, 122, 151, 103, 174, 142, 116], "HSE06": [202, 150, 148, 166, 129, 150, 151, 125, 166, 173, 141, 108, 140, 170, 121, 190, 159, 133], "PBEsol": [164, 115, 114, 130, 95.5, 115, 118, 95.3, 133, 139, 108, 78.0, 107, 135, 90.3, 155, 126, 103]}, "standard_deviation_of_single_slips_r2SCAN_mJ_per_m2": 24.8, "at_the_fault_r2SCAN": {"on_the_coarser_mesh_mJ_per_m2": 138, "expansion_along_the_normal_ang": 0.045, "bonds_across_a_plane": {"Al–N": {"count": 30.0, "mean_ang": 1.906}, "In–N": {"count": 6.0, "mean_ang": 2.121}}}, "before_the_slip_r2SCAN": {"a_ang": 3.176, "c_ang": 5.112, "a_over_the_host's": 1.0222, "bonds_in_the_cell": {"Al–N": {"count": 240.0, "mean_ang": 1.904}, "In–N": {"count": 48.0, "mean_ang": 2.117}}, "mean_bader_charges_e": {"Al": 2.5, "In": 1.56, "N": -2.34}, "cell_ang": [[9.528, -5.501, 0.0], [0.0, 11.002, 0.0], [0.0, 0.0, 15.336]], "atoms_ang": ["Al 1.598 0.892 0.267", "Al 3.225 3.680 0.309", "Al 4.703 0.915 0.289", "Al 6.288 3.689 0.269", "In 7.922 1.011 0.326", "Al 0.042 9.170 0.223", "Al 1.673 6.472 0.319", "Al 3.222 -1.846 0.254", "Al 4.760 6.408 0.329", "Al 6.265 -1.855 0.410", "Al 7.937 -4.624 0.326", "In 0.043 3.592 0.306", "N 1.557 1.088 2.165", "N 3.168 3.677 2.270", "N 4.735 0.876 2.223", "N 6.179 3.554 2.166", "N 7.901 0.905 2.460", "N -0.005 8.971 2.079", "N 1.612 6.426 2.266", "N 3.371 -1.928 2.142", "N 4.801 6.392 2.243", "N 6.356 -1.813 2.314", "N 7.968 -4.418 2.210", "N -0.028 3.702 2.429", "Al 3.172 1.819 2.810", "Al 4.762 4.592 2.832", "Al 6.283 1.803 2.884", "In 7.908 4.565 2.865", "Al -0.017 7.295 2.885", "In 1.633 -0.941 2.837", "Al 3.249 7.321 2.818", "Al 4.795 -0.933 2.868", "Al 6.367 -3.633 2.852", "Al 7.915 -0.918 2.955", "Al -0.002 1.890 2.912", "Al 1.566 4.594 2.840", "N 3.158 1.585 4.719", "N 4.954 4.695 4.742", "N 6.302 1.850 4.799", "N 7.971 4.613 4.991", "N -0.167 7.456 4.774", "N 1.584 -0.989 4.967", "N 3.353 7.441 4.710", "N 4.787 -0.942 4.788", "N 6.426 -3.636 4.780", "N 7.910 -0.905 4.883", "N -0.007 1.802 4.834", "N 1.418 4.523 4.696", "Al 1.544 0.844 5.420", "In 3.201 3.622 5.320", "Al 4.784 0.852 5.371", "Al 6.403 3.661 5.423", "Al 7.893 0.941 5.416", "Al -0.019 9.177 5.511", "In 1.601 6.479 5.424", "Al 3.227 -1.816 5.446", "Al 4.855 6.501 5.367", "Al 6.350 -1.840 5.417", "Al 7.939 -4.569 5.462", "Al -0.049 3.637 5.429", "N 1.419 0.798 7.296", "N 3.026 3.751 7.401", "N 4.909 0.822 7.263", "N 6.493 3.574 7.300", "N 7.981 0.918 7.379", "N 0.010 9.142 7.408", "N 1.609 6.461 7.548", "N 3.179 -1.805 7.367", "N 4.765 6.639 7.272", "N 6.350 -1.840 7.340", "N 7.890 -4.595 7.382", "N -0.009 3.650 7.385", "In 3.154 1.761 8.021", "In 4.808 4.651 8.004", "Al 6.372 1.811 7.934", "Al 7.968 4.556 7.965", "Al 0.020 7.358 8.011", "Al 1.571 -0.954 7.976", "Al 3.197 7.405 8.013", "Al 4.781 -0.934 7.946", "Al 6.356 -3.631 7.969", "Al 7.919 -0.929 7.899", "Al -0.043 1.780 7.942", "Al 1.546 4.632 8.025", "N 3.123 1.848 10.145", "N 4.766 4.616 10.122", "N 6.131 1.952 9.832", "N 7.923 4.520 9.898", "N 0.162 7.434 9.896", "N 1.616 -0.925 9.911", "N 3.236 7.386 9.926", "N 4.708 -0.873 9.865", "N 6.336 -3.706 9.911", "N 7.784 -1.004 9.788", "N 0.012 1.598 9.832", "N 1.745 4.681 9.911", "Al 1.584 0.847 10.576", "Al 3.199 3.689 10.624", "Al 4.714 0.926 10.568", "Al 6.328 3.695 10.568", "In 7.899 0.988 10.496", "Al 0.034 9.207 10.527", "Al 1.668 6.471 10.519", "Al 3.179 -1.814 10.530", "Al 4.742 6.435 10.570", "Al 6.245 -1.852 10.426", "Al 7.934 -4.665 10.469", "In 0.032 3.595 10.515", "N 1.633 0.864 12.485", "N 3.190 3.654 12.525", "N 4.756 0.938 12.481", "N 6.346 3.714 12.485", "N 7.931 1.167 12.625", "N 0.038 9.197 12.462", "N 1.582 6.418 12.444", "N 3.156 -1.836 12.470", "N 4.589 6.343 12.446", "N 6.153 -1.748 12.285", "N 8.087 -4.688 12.371", "N 0.181 3.550 12.654", "Al 3.168 1.837 13.080", "Al 4.739 4.582 13.087", "Al 6.276 1.918 13.105", "Al 7.966 4.548 13.075", "Al 0.072 7.396 13.065", "Al 1.610 -0.926 13.092", "Al 3.140 7.340 13.087", "Al 4.704 -0.878 13.072", "In 6.349 -3.690 13.089", "In 7.906 -0.898 13.065", "Al 0.065 1.712 13.083", "Al 1.675 4.616 13.121", "N 3.141 1.851 15.022", "N 4.763 4.624 15.016", "N 6.141 1.938 14.975", "N 7.922 4.549 15.025", "N 0.195 7.403 14.944", "N 1.639 -0.926 15.027", "N 3.230 7.351 15.012", "N 4.758 -0.905 14.997", "N 6.346 -3.681 15.220", "N 7.760 -1.007 15.140", "N -0.011 1.588 14.950", "N 1.763 4.697 15.019"]}, "run_times": ["r²SCAN relaxation of the perfect crystal, in the DFT code (4 atoms): 10 s on 8 vCPUs (AMD EPYC).", "r²SCAN relaxation and single point of the perfect alloy, in the DFT code, 3 runs (144 atoms): 668 to 1,191 s each on 16 vCPUs (AMD EPYC 9755, Intel Xeon).", "r²SCAN relaxation and single point of the alloy, slipped on one plane, in the DFT code, 54 runs (144 atoms): 245 to 1,043 s each on 16 vCPUs (AMD EPYC, Intel Xeon).", "HSE06 single points on r²SCAN's structures, in the DFT code (144 atoms): 2,018 s on 32 vCPUs (AMD EPYC).", "PBEsol search for the perfect crystal's volume, in the DFT code (4 atoms): 4 s on 8 vCPUs (AMD EPYC).", "PBEsol single points on r²SCAN's structures, in the DFT code, 19 runs (144 atoms): 100 to 324 s each on 16 vCPUs (AMD EPYC, AMD EPYC 9755, Intel Xeon)."]}